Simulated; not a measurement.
{"formula": "Cs4CdSb2", "space_group": "R-3m", "property": "electric field gradients and quadrupole couplings", "method": {"name": "r²SCAN+rVV10", "program": "dft", "known_error": "In our tests on 74 crystals, 83 quadrupole couplings of various elements lay typically 10% from the measured ones, and within 25% four times in five, though small ones can be far off."}, "notes": ["The gradients are for atoms at rest. Vzz is the tensor's principal value of largest size. A coupling is the size of eQVzz/h, for the isotope's tabulated quadrupole moment Q (Stone, IAEA, INDC(NDS)-0833, 2021). A site's number counts its element's sites in the structure's order.", "Spin–orbit coupling is left out, which can move the gradients at and beside Sb. In our tests it moved some heavy elements' by next to nothing, and Bi's in Bi₂Se₃ by over half.", "The remaining notes are on the crystal's structure and ground state.", "Without spin–orbit coupling, a narrow gap in r²SCAN+rVV10 of a compound of Sb, Te, Hg or Tl can be too wide as well as too narrow."], "structure": {"cell": {"a": 6.508, "c": 30.987}, "sites": [["Cs", "6c", 0, 0, 0.2078], ["Cs", "6c", 0, 0, 0.3778], ["Cd", "3a", 0, 0, 0], ["Sb", "6c", 0, 0, 0.0855]], "relaxed_in": "r²SCAN+rVV10", "starting_structure": "a calculated one from the Open Quantum Materials Database"}, "values": {"sites": {"Cs1": {"Vzz_1e21_V_per_m2": 1.26, "asymmetry": 0.0, "isotope": "133Cs", "quadrupole_coupling_size_MHz": 0.105, "highest_NQR_line_MHz": 0.022}, "Cs2": {"Vzz_1e21_V_per_m2": 9.48, "asymmetry": 0.0, "isotope": "133Cs", "quadrupole_coupling_size_MHz": 0.786, "highest_NQR_line_MHz": 0.169}, "Cd": {"Vzz_1e21_V_per_m2": -28.2, "asymmetry": 0.0}, "Sb": {"Vzz_1e21_V_per_m2": 16.5, "asymmetry": 0.0, "Vzz_axis": "along c (towards a neighbouring Cd)", "isotope": "121Sb", "quadrupole_coupling_size_MHz": 216, "highest_NQR_line_MHz": 64.9}}}, "ground_state": {"method": "r²SCAN+rVV10", "program": "dft", "energy_above_hull_meV_per_atom": 0, "magnetic_order": "none"}, "notes_on_the_results": {"notes": ["By Löwdin's projections, Sb's p orbital along the axis of Vzz holds 1.27 electrons, and the two across it 1.43 each on average. These counts move charge from anions to cations, so they compare only between sites with like neighbours, and to about 0.03 electron. In our tests an imbalance of under 0.2 electron followed the gradient poorly."]}, "run_times": {"this_property": ["r²SCAN+rVV10 single point with electric field gradients (7 atoms, 108 k-points): 23 s on 4 vCPUs (Intel Xeon).", "r²SCAN+rVV10 single point (7 atoms, 108 k-points): 26 s on 4 vCPUs (Intel Xeon).", "Together these used 3.3 vCPU-minutes."]}}